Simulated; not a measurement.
{"formula": "SrCa3Ni", "space_group": "Pmn2_1", "property": "electric field gradients and quadrupole couplings", "method": {"name": "r²SCAN+rVV10", "program": "our DFT code", "known_error": "In our tests on 74 crystals, 83 quadrupole couplings of various elements lay typically 10% from the measured ones, and within 25% four times in five, though small ones can be far off."}, "notes": ["The gradients are for atoms at rest. Vzz is the tensor's principal value of largest size. A coupling is the size of eQVzz/h, for the isotope's tabulated quadrupole moment Q (Stone, IAEA, INDC(NDS)-0833, 2021). A site's number counts its element's sites in the structure's order.", "The gradient at Ni is less sure than the known error says. In our repeats of gradients over 0.3 × 10²¹ V/m² that passed our other checks, our DFT code's and VASP's sizes differed by over a quarter at 17 of 48 sites of Ni and 12 of 44 of Ir, against 4% of all others."], "caution": "Some of these results are doubtful; see the notes after them.", "values": {"sites": {"Sr": {"Vzz_1e21_V_per_m2": -2.95, "asymmetry": 0.24, "isotope": "87Sr", "quadrupole_coupling_size_MHz": 21.7, "highest_NQR_line_MHz": 3.61}, "Ca1": {"Vzz_1e21_V_per_m2": -1.76, "asymmetry": 0.07, "Vzz_axis": "towards a neighbouring Ni", "isotope": "43Ca", "quadrupole_coupling_size_MHz": 1.73, "highest_NQR_line_MHz": 0.371}, "Ca2": {"Vzz_1e21_V_per_m2": -2.69, "asymmetry": 0.22, "Vzz_axis": "at 22° to its shortest bond (to Ni)", "isotope": "43Ca", "quadrupole_coupling_size_MHz": 2.65, "highest_NQR_line_MHz": 0.565}, "Ni": {"Vzz_1e21_V_per_m2": 1.33, "asymmetry": 0.48, "isotope": "61Ni", "quadrupole_coupling_size_MHz": 5.22, "highest_NQR_line_MHz": 2.71}}}, "structure": {"cell": {"a": 7.962, "b": 6.959, "c": 6.614}, "sites": [["Sr", "2a", 0, 0.1638, 0], ["Ca", "2a", 0, 0.8215, 0.487], ["Ca", "4b", 0.249, 0.3454, 0.4923], ["Ni", "2a", 0, 0.5077, 0.2454]], "relaxed_in": "r²SCAN+rVV10", "starting_structure": "a calculated one from the Alexandria database"}, "ground_state": {"method": "r²SCAN+rVV10", "program": "our DFT code", "energy_above_hull_meV_per_atom": 55, "magnetic_order": "none"}, "notes_on_the_results": {"notes": ["At Sr and Ni, a coarser mesh of k-points may change the gradient by up to a quarter, or by 0.04 × 10²¹ V/m² where it is small.", "The remaining notes are on the crystal's structure and ground state.", "Another structure of this formula, one from Alexandria in space group P-1, lies 12 meV per atom below the crystal."]}, "run_times": {"this_property": ["Our DFT code, r²SCAN+rVV10 single point with electric field gradients, 2 runs (10 atoms): 36 s (504 k-points) and 91 s (1,120 k-points) on 16 vCPUs (Intel Xeon)."]}}